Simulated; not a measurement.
{"formula": "Zr3SiC", "space_group": "Cmcm", "property": "vacancy", "of": {"defect": "C vacancy", "charge": 0}, "method": {"name": "r²SCAN supercell, relaxed in a fixed cell", "program": "dft", "known_error": "In 25 pure metals the vacancy's energy was 0.3 eV from the measured one on average and up to 1.1 eV off; no alloy or metallic compound was checked, and of magnetic compounds only two oxides, whose O vacancies were 0.3 and 0.9 eV too high."}, "notes": ["It is in a supercell of 60 atoms that repeats every 10.5 Å.", "In the compound the chemical potential of C is at most its element's, and wherever it is lower, the vacancy costs less by as much."], "structure": {"cell": {"a": 3.491, "b": 11.212, "c": 8.821}, "sites": [["Zr", "4c", 0, 0.0583, 0.25], ["Zr", "8f", 0, 0.3689, 0.0512], ["Si", "4c", 0, 0.7489, 0.25], ["C", "4a", 0, 0, 0]], "relaxed_in": "r²SCAN", "starting_structure": "a calculated one from the Alexandria database"}, "values": {"formation_energy_with_its_atom_put_in_its_element_eV": 2.44, "the_same_with_no_atom_moved_eV": 2.68, "element_as": "graphite (space group P6_3/mmc)", "change_of_net_moment_muB": 0.0}, "ground_state": {"method": "r²SCAN", "program": "dft", "energy_above_hull_meV_per_atom": 29, "magnetic_order": "none"}, "notes_on_the_results": {"notes": ["Relaxing moves the nearest atoms: 6 Zr by between 0.02 Å inwards and 0.10 Å outwards.", "A learned potential (PET-OMat) gave DFT its first guess, and found no other low minimum by pushing the atoms around this vacancy."]}, "run_times": {"this_property": ["The learned potential PET-OMat, relaxations of a supercell with a vacancy (59 atoms, 1 defect position): 27 s on 16 vCPUs (AMD EPYC).", "r²SCAN relaxation in a fixed cell, 2 runs (16 k-points): 23 s (60 atoms, 4 steps) and 28 s (59 atoms, 5 steps) on 16 vCPUs (AMD EPYC).", "r²SCAN single point, 5 runs: from 10 s (10 atoms, 864 k-points) to 79 s (59 atoms, 144 k-points) on 16 vCPUs (AMD EPYC), summing to 3.4 min.", "r²SCAN single point (10 atoms, 96 k-points): 9 s on 4 vCPUs (AMD EPYC).", "Together these used 76 vCPU-minutes.", "Its runs, timed or not, include those on the perfect crystal, but not any shared ones behind its element's energy."]}}